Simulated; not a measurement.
{"formula": "Mn4RhPd3", "space_group": "Pmmm", "property": "altermagnetism and spin splitting", "method": {"name": "r²SCAN", "program": "dft", "known_error": "Its classing of a given order agreed with a second analysis for all 137 antiferromagnets in our tests, so it is as sure as the calculated order and structure."}, "notes": ["The remaining notes are on the crystal's structure and ground state.", "r²SCAN can give a metal moments that are too large, or that the real one lacks, and can choose the wrong order.", "r²SCAN's large moments on Mn made several metals' volumes over 5% too large in our tests."], "structure": {"cell": {"a": 2.849, "b": 3.571, "c": 11.421}, "sites": [["Mn", "2q", 0, 0, 0.119], ["Mn", "2q", 0, 0, 0.3731], ["Rh", "1f", 0.5, 0.5, 0], ["Pd", "1h", 0.5, 0.5, 0.5], ["Pd", "2t", 0.5, 0.5, 0.2494]], "relaxed_in": "r²SCAN", "starting_structure": "a calculated one from the Alexandria database"}, "values": {"is_altermagnet": false, "largest_spin_moment_within_a_sphere_μB": 4.12}, "ground_state": {"method": "r²SCAN", "program": "dft", "energy_above_hull_meV_per_atom": 6, "magnetic_order": "antiferromagnetic"}, "notes_on_the_results": {"notes": ["In the calculated order, spins are opposed in all of the Mn1–Mn1 pairs at 2.72 Å and in all at 2.85 Å. An element's sites are numbered as they come in the structure. The real crystal's pattern can be another.", "It isn't an altermagnet, since a translation takes one spin's atoms to the other's, which makes the two spins' bands the same at every k-point. None of the orders that were searched is one.", "The remaining notes are on the crystal's structure and ground state.", "The crystal's relaxation began in space group P4/mmm with 8 atoms in the primitive cell, and didn't keep that symmetry.", "The crystal lies 6 meV per atom above another structure of this formula, one from our own calculations in space group P4/mmm."]}}